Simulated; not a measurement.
{"formula": "CoFeBr6", "space_group": "C2/m", "property": "refractive index and optical absorption", "method": {"name": "r²SCAN+U+rVV10 by independent particles, moved to HSE06's gap, without excitons, local fields, phonons or spin–orbit coupling", "program": "dft", "known_error": "We have no test on magnets, and in our tests on 54 other crystals with direct gaps over 1.2 eV, it missed the refractive index measured below the gap by 3% on average."}, "notes": ["In a magnet one shift for all transitions is crude, and those within an ion's own shell, which colour many such crystals, are missing. Local fields would lower the index and the absorption most for light polarised perpendicular to its chains.", "HSE06 can hold up moments and open a false gap in a compound that is really a metal, as many with one d electron or a mixed valence are.", "The onsets share the error of HSE06's gap. In our tests on 44 magnetic insulators of 3d metals, HSE06 missed the measured gap, mostly an edge of absorption, by 0.7 eV on average, and was usually too wide.", "The remaining notes are on the crystal's structure and ground state.", "In our tests on five chlorides and bromides, the gap in r²SCAN with a U was up to 1.5 eV too narrow.", "r²SCAN+U+rVV10 can choose the wrong magnetic order, or give one to a crystal that really has none."], "caution": "Some of these results are doubtful; see the notes after them.", "structure": {"cell": {"a": 6.475, "b": 11.154, "c": 6.185, "beta": 89.5}, "sites": [["Co", "2a", 0, 0, 0], ["Fe", "2c", 0, 0, 0.5], ["Br", "4i", 0.3106, 0, 0.2444], ["Br", "8j", 0.156, 0.1566, 0.75]], "relaxed_in": "r²SCAN+U+rVV10 (U = 2.3 eV on Co and 2.5 eV on Fe)", "starting_structure": "a calculated one from the Alexandria database"}, "values": {"refractive_index_at_long_wavelengths": 2.9, "electronic_permittivity": 8.42, "refractive_index_at_589_nm": 2.57, "refractive_index_at_589_nm_by_polarisation": {"at 12° from c": 2.28, "along b": 2.64, "at 12° from a": 2.78}, "birefringence_at_long_wavelengths": 0.529, "birefringence_at_589_nm": 0.506, "abbe_number": null, "onset_of_direct_absorption_at_1_per_μm_eV": 0.51, "onset_above_band_gap_eV": 0.41, "onset_of_direct_absorption_at_10_per_μm_eV": 0.83, "direct_absorption_at_589_nm_per_μm": 16, "efficiency_of_an_ideal_solar_cell_0.5_μm_thick_by_direct_absorption_percent": 0.2}, "ground_state": {"method": "r²SCAN+U+rVV10", "program": "dft", "energy_above_hull_meV_per_atom": 133, "magnetic_order": "antiferromagnetic"}, "notes_on_the_results": {"notes": ["Every transition is moved down by 0.31 eV, which makes the least direct gap 0.39 eV, as in HSE06. The band gap in HSE06 is 0.10 eV, and without phonons nothing is absorbed between the two.", "The transition across r²SCAN+U+rVV10's least direct gap is forbidden or nearly so: its Kane energy 2|p|²/m is under 0.01 eV. The first transition at that point whose mean Kane energy is 1 eV or more lies 2.54 eV higher.", "Some polarisation reaches 1 per μm at 0.49 eV, and at 0.58 eV all of them do, a spread of 0.09 eV. The first polarisation lies at 21° from c and the last along b, 90° apart.", "Up to 7 eV, the mean ε₂, smoothed by 0.1 eV, has peaks of 5.8 at 0.9 eV, 6.0 at 2.4 eV, 2.7 at 3.6 eV and 1.0 at 5.6 eV.", "Light of 589 nm lies above the direct gap, so the index there is the real part of a complex one, which we haven't tested and which can change fast with the wavelength. The mean index doesn't rise from 656 nm to 486, where it is 2.72 and 1.96, so it has no Abbe number.", "Sunlight (AM1.5G) offers 69.0 mA/cm² above the band gap of 0.10 eV, of which a film 500 nm thick on a mirror, with no reflection at its front, absorbs 66.1 by direct transitions. With only the radiative loss of a perfect absorber with that gap, a film's efficiency would be 0.2%.", "Where absorption is strong near so narrow a direct gap, a small error in that gap changes the index greatly, even at long wavelengths. So the index, the permittivity and any birefringence may be far off.", "The remaining notes are on the crystal's structure and ground state.", "The crystal's structure is within 0.1 Å of space group P-31m."]}, "run_times": {"this_property": ["HSE06 single point with band energies, 2 runs (16 atoms, 18 k-points, bands at 9 k-points, spin-polarised): 1.7 to 2.0 min each on 16 vCPUs (Intel Xeon).", "PBEsol+U single point, 6 runs (16 atoms, 6 k-points, spin-polarised): 7 to 18 s each on 4 vCPUs, summing to 60 s.", "PBEsol+U search for the lowest filling of the orbitals (16 atoms, 6 k-points, spin-polarised, light settings): 25 s on 4 vCPUs (AMD EPYC).", "r²SCAN+U+rVV10 single point with independent-particle optics (16 atoms, 90 k-points, 45-point k-mesh for the optics, 175 bands, k·p interpolation between the k-points, spin-polarised): 92 s on 16 vCPUs (Intel Xeon).", "r²SCAN+U+rVV10 single point with independent-particle optics (16 atoms, 90 k-points, 1 k-point for the optics, 45 empty bands, spin-polarised): 50 s on 16 vCPUs (Intel Xeon).", "Together these used 1.7 vCPU-hours."]}}